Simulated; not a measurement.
{"formula": "YSi3N5", "space_group": "P2_12_12_1", "property": "Seebeck coefficient against doping and temperature", "of": {"carriers": "electrons"}, "method": {"name": "Boltzmann equation at a constant relaxation time, on HSE06's bands with spin–orbit coupling, as our own script fitted them to its levels and r²SCAN's", "program": "The DFT code and BoltzTraP2 26.3.1", "known_error": "In our only tests with gaps over 1 eV in r²SCAN, on three oxides and TiCoSb, whose gaps reach 2.2 eV, it fell short of all 14 measured coefficients, typically by a third. Our checks add no k-points between the lines that a note describes, so a value can occasionally be off by several times what they show, above all where many bands cross near an edge, as in a supercell."}, "notes": ["Each mass is that of one parabolic band with as many electrons and the same conductivity or Seebeck coefficient.", "The values without an axis are for grains of all orientations side by side.", "While one sign of carrier conducts, the coefficient depends on how the relaxation time changes with energy, and not on its length. The second set of values has scattering in proportion to the density of states, which in doped crystals missed measurements by more, nearly always falling short, and sometimes had the wrong sign.", "Doping only moves the Fermi level in the static crystal's bands, which is crude at 10²¹ per cm³. Phonon drag and polarons are left out, and whether the crystal can be so doped or so heated isn't calculated.", "The remaining notes are on the crystal's structure and ground state.", "The gap in r²SCAN is typically 20 to 30% too narrow, by our tests."], "caution": "Some of these results are doubtful; see the notes after them.", "values": {"net_doping_per_cm3": [1e+18, 1e+19, 1e+20, 1e+21], "seebeck_coefficient_microvolt_per_K": {"300 K": [-674, -477, -289, -130], "600 K": [-771, -573, -376, -183], "900 K": [-812, -614, -415, -219]}, "seebeck_coefficient_with_scattering_by_density_of_states_microvolt_per_K": {"300 K": [-546, -349, null, -29], "600 K": [-684, -485, -290, -114], "900 K": [-758, -559, -362, -178]}, "seebeck_coefficient_by_axis_microvolt_per_K": {"a": {"300 K": [-670, -473, -288, -142], "600 K": [-778, -579, -382, -190], "900 K": [-817, -619, -421, -224]}, "b": {"300 K": [-660, -463, -273, -108], "600 K": [-760, -562, -364, -174], "900 K": [-808, -610, -412, -217]}, "c": {"300 K": [-686, -489, -299, -132], "600 K": [-771, -573, -375, -180], "900 K": [-808, -610, -412, -214]}}, "conductivity_over_relaxation_time_1e18_per_ohm_m_s": {"300 K": [0.013, 0.13, 1.2, 9.1], "600 K": [0.0069, 0.069, 0.68, 5.8], "900 K": [0.0049, 0.049, 0.48, 4.4]}, "conductivity_over_relaxation_time_by_axis_1e18_per_ohm_m_s": {"a": {"300 K": [0.015, 0.15, 1.4, 10], "600 K": [0.0081, 0.081, 0.8, 7.0], "900 K": [0.0059, 0.059, 0.58, 5.3]}, "b": {"300 K": [0.0092, 0.092, 0.86, 5.8], "600 K": [0.0043, 0.043, 0.42, 3.5], "900 K": [0.0029, 0.029, 0.29, 2.6]}, "c": {"300 K": [0.015, 0.15, 1.4, 11], "600 K": [0.0083, 0.083, 0.81, 7.0], "900 K": [0.0058, 0.058, 0.57, 5.2]}}, "fermi_level_above_the_conduction_band_bottom_eV": {"300 K": [-0.13, -0.07, -0.01, 0.07], "600 K": [-0.35, -0.23, -0.11, 0.02], "900 K": [-0.58, -0.4, -0.22, -0.03]}, "conductivity_mass_in_electron_masses": {"300 K": [2.2, 2.2, 2.3, 3.1], "600 K": [4.1, 4.1, 4.2, 4.8], "900 K": [5.8, 5.8, 5.9, 6.4]}, "seebeck_mass_in_electron_masses": {"300 K": [4.0, 4.1, 4.3, 5.0], "600 K": [4.3, 4.3, 4.3, 4.1], "900 K": [3.9, 3.9, 3.9, 3.8]}, "highest_power_factor_over_relaxation_time_1e10_W_per_m_K2_s": {"300 K": 16, "600 K": 20, "900 K": 21}, "doping_at_that_power_factor_per_cm3": {"300 K": 6e+20, "600 K": 9e+20, "900 K": 1e+21}, "seebeck_coefficient_at_that_power_factor_microvolt_per_K": {"300 K": -160, "600 K": -192, "900 K": -219}, "gap_of_these_bands_eV": 5.14}, "structure": {"cell": {"a": 4.715, "b": 7.74, "c": 11.158}, "sites": [["Y", "4a", 0.0034, 0.0536, 0.3201], ["Si", "4a", 0.0039, 0.7914, 0.5824], ["Si", "4a", 0.0318, 0.6626, 0.8354], ["Si", "4a", 0.0412, 0.9634, 0.0399], ["N", "4a", 0.0782, 0.8431, 0.9163], ["N", "4a", 0.1812, 0.8819, 0.1693], ["N", "4a", 0.183, 0.7045, 0.6994], ["N", "4a", 0.2048, 0.4782, 0.9002], ["N", "4a", 0.2275, 0.1452, 0.9839]], "relaxed_in": "r²SCAN", "starting_structure": "a guess, made by putting other elements into another crystal's structure, and relaxing or resizing it with learned potentials"}, "ground_state": {"method": "r²SCAN", "program": "dft", "energy_above_hull_meV_per_atom": 31, "magnetic_order": "none"}, "notes_on_the_results": {"notes": ["The bands are r²SCAN's, corrected by a fit to HSE06's own levels at 38 k-points. Near the edges the fit misses a point that is left out of it by about 6 meV, on average.", "The bands have a gap of 5.14 eV.", "Within 0.3 eV of their bottom, the conduction bands have minima at a point near k = (0.32, 0, 0) (2 valleys), at the zone-boundary point k = (0, 0.5, 0) (one valley, shared by 2 bands, 0.04 eV higher), at a point near k = (0.27, 0, 0.08) (2 valleys, 0.07 eV higher), at a point near k = (0.3, 0.29, 0) (4 valleys, 0.23 eV higher) and further off at other points. Here k is in the reciprocal axes of the conventional cell. Valleys with a barrier of under 15 meV between them count as one. Where two bands cross, the interpolation can make the crossing look like a valley.", "The sums count the calculated bands' states within 1.2 eV of the band edges, with BoltzTraP2's limit on the Fermi function's argument (fd._FD_XMAX) set to 60. For the second set, our script finds the mean squared velocity at each energy in bins of 0.005 meV, on up to eight randomly shifted k-meshes.", "BoltzTraP2 interpolated the bands from 284 k-points that symmetry leaves distinct, and misses further points near the edges by about 2 meV. The crystal's lattice planes lie up to 11.2 Å apart, so each k-point near a band edge was put on a line of 12 across the zone, at right angles to those planes. As a check, the sums were repeated with lines of half as many, and with a Fourier series that is smoother from one line to the next, each time with other random shifts. That changes the given tables of Seebeck coefficients and conductivities by 5% or less, with a coefficient's size taken as at least 86 μV/K and at most 500. Any that it changes by over 5%, or doesn't give, is null, as is an axis's coefficient wherever its conductivity is. So is any mass or power factor that rests on one, or itself changes by over 10%, or whose best doping isn't settled.", "The highest power factor is sought among the dopings of 10¹⁷ to 10²¹ per cm³ that give the coefficient the carriers' own sign, and leave the Fermi level within 0.5 eV of the gap. At 900 K it is still rising at one of those limits."]}, "run_times": {"this_property": ["r²SCAN+SOC single point with band energies, 7 runs (36 atoms, 30 k-points): from 28 s (bands at 8 k-points) to 1.8 min (bands at 51 k-points) on 16 vCPUs (AMD EPYC), summing to 6.0 min.", "Gaussian-process model of a hybrid's correction to the bands, 3 runs: 2 s each on 4 vCPUs (AMD EPYC), summing to 6 s.", "HSE06+SOC single point with band energies, 5 runs (36 atoms, 18 k-points, bands at 6 k-points, light settings): 2.6 to 3.8 min each on 32 vCPUs (AMD EPYC), summing to 15 min.", "r²SCAN+SOC single point with band energies, 3 runs (36 atoms, 30 k-points, bands at 56 k-points): 4.3 to 7.4 min each on 16 vCPUs (Intel Xeon), summing to 16 min.", "BoltzTraP2, band interpolation and Boltzmann transport, 3 runs (36 atoms, 52 bands): from 31 s to 41 s (both of those: 284 irreducible k-points) on 4 vCPUs (AMD EPYC), summing to 1.9 min.", "BoltzTraP2, band interpolation and search for valleys (36 atoms, 52 bands, 122 irreducible k-points): 3 s on 4 vCPUs (AMD EPYC).", "Together these used 14 vCPU-hours."]}}